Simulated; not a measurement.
{"formula": "C14H14BrF3O2", "space_group": "P-1", "property": "effective masses", "method": {"name": "r²SCAN+rVV10 without spin–orbit coupling or phonons, as the bare bands' conductivity masses, averaged over each edge's carriers at 300 K", "program": "The DFT code and BoltzTraP2 26.3.1"}, "notes": ["A carrier's mass is the harmonic mean over directions.", "The distance to the next band is the least at one k-point, among the states within 0.1 eV of the edge.", "A density-of-states mass gives the effective density of states at 300 K, and can lie under the conductivity mass where a band isn't parabolic.", "Values are capped at 50 mₑ. A heavier mass is only rough, and the interpolation's noise can make it far too light.", "Coordinates of k are in the reciprocal axes of the conventional cell.", "The remaining notes are on the crystal's structure and ground state.", "In a crystal of molecules, the gap in r²SCAN+rVV10 was typically 35 to 45% narrower than by G₀W₀ in our tests."], "caution": "Some of these results are doubtful; see the notes after them.", "structure": {"cell": {"a": 7.963, "b": 8.962, "c": 10.384, "alpha": 95.22, "beta": 111.57, "gamma": 104.5}, "sites": [["C", "2i", 0.0023, 0.0849, 0.293], ["C", "2i", 0.0258, 0.3776, 0.8394], ["C", "2i", 0.0257, 0.5277, 0.2588], ["C", "2i", 0.0962, 0.5409, 0.681], ["C", "2i", 0.107, 0.6971, 0.0966], ["C", "2i", 0.107, 0.0393, 0.2067], ["C", "2i", 0.1412, 0.1571, 0.4438], ["C", "2i", 0.2031, 0.3542, 0.8767], ["C", "2i", 0.2308, 0.9464, 0.2839], ["C", "2i", 0.2711, 0.5146, 0.7201], ["C", "2i", 0.2751, 0.9506, 0.4218], ["C", "2i", 0.2833, 0.8297, 0.2031], ["C", "2i", 0.3273, 0.4222, 0.8177], ["C", "2i", 0.3896, 0.9126, 0.1189], ["H", "2i", 0.005, 0.9685, 0.1035], ["H", "2i", 0.0318, 0.7443, 0.0069], ["H", "2i", 0.0709, 0.8319, 0.7515], ["H", "2i", 0.0558, 0.613, 0.6039], ["H", "2i", 0.1055, 1.019, 0.7082], ["H", "2i", 0.0731, 0.1876, 0.5118], ["H", "2i", 0.1632, 0.5087, 0.2892], ["H", "2i", 0.1602, 0.6105, 0.0565], ["H", "2i", 0.1906, 0.1444, 0.1862], ["H", "2i", 0.247, 0.2822, 0.9537], ["H", "2i", 0.2512, 0.2628, 0.4493], ["H", "2i", 0.3478, 0.8751, 0.4799], ["H", "2i", 0.4635, 0.4021, 0.846], ["H", "2i", 0.5237, 0.8349, 0.354], ["O", "2i", 0.2352, 0.0472, 0.5081], ["O", "2i", 0.4044, 0.7556, 0.2915], ["Br", "2i", 0.4362, 0.6061, 0.635], ["F", "2i", 0.2887, 0.9867, 0.027], ["F", "2i", 0.4315, 0.8093, 0.0425], ["F", "2i", 0.446, 0.9792, 0.7941]], "relaxed_in": "r²SCAN+rVV10", "starting_structure": "a measured one from the Crystallography Open Database"}, "values": {"electron_mass_mₑ": 2.9, "electron_masses_by_direction_mₑ": {"at 19° from the normal to the ab plane": 1.7, "at 11° from a": 2.7, "at 6° from the normal to the ac plane": 15}, "electron_density_of_states_mass_mₑ": 3.1, "effective_density_of_conduction_states_at_300_K_per_cm3": 1.4e+20, "conduction_bottom_at": "zone-boundary point k = (0, 0, 0.5)", "distance_to_the_next_conduction_band_eV": 0.14, "hole_mass_mₑ": 15, "hole_masses_by_direction_mₑ": {"at 3° from [111]": 5.4, "at 17° from [1−11]": "over 50", "at 15° from a": "over 50"}, "hole_density_of_states_mass_mₑ": 11, "effective_density_of_valence_states_at_300_K_per_cm3": 9.5e+20, "valence_top_at": "zone-boundary point k = (0.5, −0.5, 0)", "distance_to_the_next_valence_band_eV": 0.08}, "ground_state": {"method": "r²SCAN+rVV10", "program": "dft", "energy_above_hull_meV_per_atom": 226, "magnetic_order": "none"}, "notes_on_the_results": {"notes": ["Holes, whose edge lies at the zone-boundary point k = (0.5, −0.5, 0): 5.37 mₑ at 3° from [111], 77 at 17° from [1−11] and 200 at 15° from a, with a harmonic mean of 14.7. Their density-of-states mass, with all bands and valleys, is 11.3 mₑ. At the edge's own wavevector, the next band lies 0.20 eV lower. Among the states within 0.1 eV of the edge, that vertical distance falls to about 0.08 eV.", "The remaining notes are on the crystal's structure and ground state.", "Its volume ends 9% smaller and its cell's b ends 6% shorter than in the measured structure from which it began. The calculation leaves out thermal and zero-point expansion."], "on_the_method": {"known_error": "We have no test on crystals of molecules or on bands as narrow as its holes', whose masses depend strongly on the functional, and whose real carriers often hop as small polarons."}}, "run_times": {"this_property": ["r²SCAN+rVV10 single point with band energies, 4 runs (68 atoms, 18 k-points): from 12 s (bands at 50 k-points) to 94 s (bands at 320 k-points) on 16 vCPUs, summing to 3.7 min.", "BoltzTraP2, band interpolation and Boltzmann transport (68 atoms, 7 bands, 315 irreducible k-points): 3 s on 4 vCPUs (AMD EPYC).", "Together these used 59 vCPU-minutes."]}}